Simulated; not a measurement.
{"formula": "K5NaO2Cl2", "space_group": "Amm2", "property": "refractive index and optical absorption", "method": {"name": "r²SCAN+rVV10 by independent particles, moved to HSE06's gap, without excitons, local fields, phonons or spin–orbit coupling", "program": "dft", "known_error": "In our tests on 54 crystals with direct gaps over 1.2 eV, it missed the refractive index measured below the gap by 3% on average, while Abbe numbers were about a quarter too high, and absorption near the edge was often only half the measured."}, "notes": ["The onsets share the error of HSE06's gap. In our tests on 150 semiconductors to which it gave 1 to 4 eV, HSE06 missed the measured gap by 0.3 eV on average, and was up to about 1 eV too narrow in ionic ones.", "The remaining notes are on the crystal's structure and ground state.", "The gap in r²SCAN+rVV10 is typically 20 to 30% too narrow, by our tests."], "values": {"refractive_index_at_long_wavelengths": 1.61, "electronic_permittivity": 2.59, "refractive_index_at_589_nm": 1.66, "refractive_index_at_589_nm_by_polarisation": {"along a": 1.65, "along b": 1.66, "along c": 1.66}, "birefringence_at_long_wavelengths": 0.005, "birefringence_at_589_nm": 0.008, "abbe_number": null, "onset_of_direct_absorption_at_1_per_μm_eV": 2.73, "onset_above_band_gap_eV": 0.08, "onset_of_direct_absorption_at_10_per_μm_eV": 5.29, "direct_absorption_at_589_nm_per_μm": 0, "efficiency_of_an_ideal_solar_cell_0.5_μm_thick_by_direct_absorption_percent": 7.9}, "structure": {"cell": {"a": 5.191, "b": 9.342, "c": 10.084}, "sites": [["K", "2a", 0, 0, 0], ["K", "4d", 0, 0.1956, 0.2965], ["K", "4e", 0.5, 0.2325, 0.544], ["Na", "2a", 0, 0, 0.6073], ["O", "4d", 0, 0.2275, 0.5499], ["Cl", "2b", 0.5, 0, 0.2574], ["Cl", "2b", 0.5, 0, 0.801]], "relaxed_in": "r²SCAN+rVV10", "starting_structure": "a calculated one, made by putting other elements into a structure from the Materials Project or the Crystallography Open Database and relaxing it with the learned potential PET-OMat"}, "ground_state": {"method": "r²SCAN+rVV10", "program": "dft", "energy_above_hull_meV_per_atom": 36, "magnetic_order": "none"}, "notes_on_the_results": {"notes": ["Every transition is moved up by 0.91 eV, which makes the least direct gap 2.65 eV, as in HSE06. That is also its band gap.", "The transition across r²SCAN+rVV10's least direct gap, at Γ, is weak: its Kane energy 2|p|²/m is 0.32 eV, as a mean over polarisations (0.95 along a, 0.00 along b and 0.00 along c). No transition at that point up to 3.0 eV higher has a mean Kane energy of 1 eV.", "Some polarisation reaches 1 per μm at 2.68 eV, and at 2.87 eV all of them do, a spread of 0.19 eV. By axis, it is first reached at 2.68 eV along a, 2.87 eV along b and 2.72 eV along c.", "Up to 10 eV, the mean ε₂, smoothed by 0.1 eV, has a peak of 2.4 at 9.6 eV.", "The mean index rises by 0.0562 from 656 to 486 nm, for an Abbe number of 11.7, which doesn't count, since the crystal absorbs at or near those wavelengths.", "Sunlight (AM1.5G) offers 4.5 mA/cm² above the band gap of 2.65 eV, of which a film 500 nm thick on a mirror, with no reflection at its front, absorbs 3.6. With only the radiative loss of a perfect absorber with that gap, a film's efficiency would be 7.9%."]}, "run_times": {"this_property": ["HSE06 single point with band energies, 2 runs (10 atoms, 54 k-points): 22 s (bands at 1 k-point) and 44 s (bands at 5 k-points) on 16 vCPUs (Intel Xeon).", "r²SCAN+rVV10 single point with independent-particle optics (10 atoms, 64 k-points, 86 bands, k·p interpolation between the k-points): 57 s on 4 vCPUs (Intel Xeon).", "r²SCAN+rVV10 single point with independent-particle optics (10 atoms, 64 k-points, 1 k-point for the optics, 18 empty bands): 25 s on 4 vCPUs (Intel Xeon).", "Together these used 23 vCPU-minutes."]}}